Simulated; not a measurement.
{"formula": "C28H36N2", "space_group": "P-1", "property": "refractive index and optical absorption", "method": {"name": "r²SCAN+rVV10 by independent particles, moved to HSE06's gap, without excitons, local fields, phonons or spin–orbit coupling", "program": "dft", "known_error": "In our tests on three crystals of molecules or rare-gas atoms the refractive index was 6 to 9% too high, partly because their relaxed cells are denser than the measured ones."}, "notes": ["Local fields, which are strong in a molecule or a molecular ion, would lower the index most along its bonds, and can halve the birefringence.", "The onsets rest on HSE06's gap, which is too narrow in such crystals, and leave out excitons, which lower a real edge and so take back much of that error, or reverse it. In our two tests, that gap lay 0.3 and 0.4 eV above the measured edge of absorption.", "Coordinates of k are in the reciprocal axes of the conventional cell.", "The remaining notes are on the crystal's structure and ground state.", "In a crystal of molecules, the gap in r²SCAN+rVV10 was typically 35 to 45% narrower than by G₀W₀ in our tests."], "structure": {"cell": {"a": 6.007, "b": 9.71, "c": 10.498, "alpha": 74.07, "beta": 78.51, "gamma": 78.48}, "sites": [["C", "2i", 0.0084, 0.1348, 0.326], ["C", "2i", 0.0484, 0.8149, 0.9057], ["C", "2i", 0.0543, 0.8221, 0.4413], ["C", "2i", 0.0693, 0.9242, 0.5263], ["C", "2i", 0.0537, 0.3335, 0.8131], ["C", "2i", 0.1226, 0.8655, 0.7693], ["C", "2i", 0.1586, 0.2401, 0.0475], ["C", "2i", 0.165, 0.6655, 0.4943], ["C", "2i", 0.2159, 0.189, 0.28], ["C", "2i", 0.248, 0.289, 0.8981], ["C", "2i", 0.2885, 0.241, 0.144], ["C", "2i", 0.3762, 0.4188, 0.8679], ["C", "2i", 0.4014, 0.6571, 0.511], ["C", "2i", 0.413, 0.1606, 0.8558], ["H", "2i", -0.0383, 0.244, 0.8226], ["H", "2i", 0.07, 0.576, 0.1599], ["H", "2i", 0.0702, 0.6169, 0.5913], ["H", "2i", 0.1249, 0.1808, 0.563], ["H", "2i", 0.1557, 0.8186, 0.976], ["H", "2i", 0.1357, 0.8634, 0.3388], ["H", "2i", 0.128, 0.367, 0.7077], ["H", "2i", 0.1636, 0.5983, 0.4264], ["H", "2i", 0.2497, 0.9392, 0.5135], ["H", "2i", 0.2627, 0.5119, 0.8971], ["H", "2i", 0.2853, 0.9067, 0.7367], ["H", "2i", 0.3207, 0.1944, 0.3511], ["H", "2i", 0.326, 0.0661, 0.8779], ["H", "2i", 0.4379, 0.4512, 0.7604], ["H", "2i", 0.4497, 0.2835, 0.1137], ["H", "2i", 0.4384, 0.8711, 0.0912], ["H", "2i", 0.5259, 0.3942, 0.9191], ["H", "2i", 0.4739, 0.1893, 0.748], ["N", "2i", 0.4102, 0.3459, 0.4777]], "relaxed_in": "r²SCAN+rVV10", "starting_structure": "a measured one from the Crystallography Open Database"}, "values": {"refractive_index_at_long_wavelengths": 1.68, "electronic_permittivity": 2.82, "refractive_index_at_589_nm": 1.71, "refractive_index_at_589_nm_by_polarisation": {"at 23° from b": 1.56, "nearly perpendicular to the ab plane": 1.77, "at 12° from a": 1.79}, "birefringence_at_long_wavelengths": 0.201, "birefringence_at_589_nm": 0.221, "abbe_number": 33, "onset_of_direct_absorption_at_1_per_μm_eV": 5.26, "onset_above_band_gap_eV": 0.03, "onset_of_direct_absorption_at_10_per_μm_eV": 5.26, "direct_absorption_at_589_nm_per_μm": 0, "efficiency_of_an_ideal_solar_cell_0.5_μm_thick_by_direct_absorption_percent": 0.0}, "ground_state": {"method": "r²SCAN+rVV10", "program": "dft", "energy_above_hull_meV_per_atom": 117, "magnetic_order": "none"}, "notes_on_the_results": {"notes": ["Every transition is moved up by 0.79 eV, which makes the least direct gap 5.26 eV, as in HSE06. The band gap in HSE06 is 5.23 eV, and without phonons nothing is absorbed between the two.", "The transition across r²SCAN+rVV10's least direct gap, at the zone-boundary point k = (0, 0, 0.5), is allowed: its Kane energy 2|p|²/m is 1.21 eV, as a mean over polarisations.", "Some polarisation reaches 1 per μm at 5.26 eV, and at 6.10 eV all of them do, a spread of 0.84 eV. The first polarisation lies at 50° from a and the last at 27° from b, 84° apart.", "Up to 12 eV, the mean ε₂, smoothed by 0.1 eV, has peaks of 2.4 at 5.5 eV, 4.5 at 6.1 eV and 2.5 at 8.8 eV.", "The remaining notes are on the crystal's structure and ground state.", "Its volume ends 7% smaller than in the measured structure from which it began. The calculation leaves out thermal and zero-point expansion."]}, "run_times": {"this_property": ["HSE06 single point with band energies (66 atoms, 12 k-points, bands at 9 k-points): 33 s on 16 vCPUs (AMD EPYC).", "r²SCAN+rVV10 single point with independent-particle optics (66 atoms, 36 k-points, 18-point k-mesh for the optics, 226 bands, k·p interpolation between the k-points): 35 s on 16 vCPUs (AMD EPYC).", "r²SCAN+rVV10 single point with independent-particle optics (66 atoms, 36 k-points, 1 k-point for the optics, 95 empty bands): 25 s on 16 vCPUs (AMD EPYC).", "Together these used 25 vCPU-minutes."]}}